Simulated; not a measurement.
{"formula": "Sc5ZrAl3", "space_group": "P6_3/mcm", "property": "magnetic moments under pressure", "method": {"name": "r²SCAN, from cells of slightly less and more volume with the shape and atoms relaxed, at 0 K", "program": "dft", "known_error": "In our tests of r²SCAN on three strongly magnetic metals, the net moment's fall with pressure was within 12% of the measured one in two of them, but three times too small in YFe₂, and in 29 crystals whose d ln m/d ln V was 1 or more, another meta-GGA found no magnetic order in half, and typically differed by a factor of two in the rest."}, "notes": ["The remaining notes are on the crystal's structure and ground state.", "r²SCAN can give a metal moments that are too large, or that the real one lacks, and can choose the wrong order."], "caution": "The crystal's structure or ground state is in some doubt; see the notes after the results.", "structure": {"cell": {"a": 8.466, "c": 6.135}, "sites": [["Sc", "4d", "1/3", "2/3", 0], ["Sc", "6g", 0.3312, 0, 0.25], ["Zr", "2b", 0, 0, 0], ["Al", "6g", 0.6658, 0, 0.25]], "relaxed_in": "r²SCAN", "starting_structure": "a calculated one from the Alexandria database"}, "values": {"log_moment_slope_with_log_volume": 1.97, "hydrostatic_bulk_modulus_GPa": 77.4}, "ground_state": {"method": "r²SCAN", "program": "dft", "energy_above_hull_meV_per_atom": 9, "magnetic_order": "ferrimagnetic"}, "notes_on_the_results": {"notes": ["With 2% less and more volume (steps of 0.02 in ln V), and the shape and atoms relaxed, in the same magnetic order, the pressure changes by +1.60 and −1.49 GPa, which is a bulk modulus of 77.4 GPa. Each 1% of volume changes a by 0.30% and c by 0.39%.", "The integral of the spin density's size, which is 0.25 μB per atom, changes by −3.86% when squeezed and by +4.00% when stretched, so d ln m/d ln V is 1.97. The net moment changes by −0.023 and +0.027 μB per formula unit.", "The remaining notes are on the crystal's structure and ground state.", "In its magnetic order, a distortion shifts atoms by up to 0.02 Å, which is averaged out in the structure that is given."]}, "run_times": {"this_property": ["r²SCAN relaxation in a fixed cell, 6 runs (36 atoms, 120 k-points, spin-polarised): from 93 s (1 step) to 3.6 min (3 steps) on 16 vCPUs (AMD EPYC), summing to 15 min."]}}